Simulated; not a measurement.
{"formula": "Na2TlAgF6", "space_group": "R3", "property": "refractive index and optical absorption", "method": {"name": "r²SCAN by independent particles, moved to HSE06's gap, without excitons, local fields, phonons or spin–orbit coupling", "program": "dft", "known_error": "In our tests on 54 crystals with direct gaps over 1.2 eV, it missed the refractive index measured below the gap by 3% on average, while Abbe numbers were about a quarter too high, and absorption near the edge was often only half the measured."}, "notes": ["The onsets share the error of HSE06's gap. In our tests on 80 compounds of Cu or Ag, HSE06 missed the measured gap by 0.35 eV on average, and was usually too narrow.", "In our tests on five halides of Tl or Pb, HSE06's gap with the coupling was 0.4 to 1.0 eV narrower than the measured one.", "The remaining notes are on the crystal's structure and ground state.", "r²SCAN puts Cu's and Ag's filled d levels too high, so such a compound's gap is typically 1 to 2 eV too narrow, and can close."], "caution": "Some of these results are doubtful; see the notes after them.", "structure": {"cell": {"a": 5.828, "c": 15.24}, "sites": [["Na", "3a", 0, 0, 0], ["Na", "3a", 0, 0, 0.4921], ["Tl", "3a", 0, 0, 0.7003], ["Ag", "3a", 0, 0, 0.2136], ["F", "9b", 0.0213, 0.7286, 0.604], ["F", "9b", 0.0276, 0.3445, 0.7641]], "relaxed_in": "r²SCAN", "starting_structure": "a calculated one from the Alexandria database"}, "values": {"refractive_index_at_long_wavelengths": 1.57, "electronic_permittivity": 2.48, "refractive_index_at_589_nm": 1.61, "refractive_index_at_589_nm_by_polarisation": {"across c": 1.61, "along c": 1.62}, "birefringence_at_long_wavelengths": 0.0, "birefringence_at_589_nm": 0.003, "abbe_number": null, "onset_of_direct_absorption_at_1_per_μm_eV": 3.01, "onset_above_band_gap_eV": 0.3, "onset_of_direct_absorption_at_10_per_μm_eV": 3.84, "direct_absorption_at_589_nm_per_μm": 0, "efficiency_of_an_ideal_solar_cell_0.5_μm_thick_by_direct_absorption_percent": 4.8}, "ground_state": {"method": "r²SCAN", "program": "dft", "energy_above_hull_meV_per_atom": 24, "magnetic_order": "none"}, "notes_on_the_results": {"notes": ["Every transition is moved up by 1.39 eV, which makes the least direct gap 2.72 eV, as in HSE06. That is also its band gap, to within 0.02 eV.", "The transition across r²SCAN's least direct gap, at Γ, is forbidden or nearly so: its Kane energy 2|p|²/m is under 0.01 eV. The first transition at that point whose mean Kane energy is 1 eV or more lies 2.89 eV higher.", "The polarisations' onsets lie close together: their spread, from where one reaches 1 per μm to where all do, is 0.01 eV.", "Up to 10 eV, the mean ε₂, smoothed by 0.1 eV, has 5 peaks, of which the lowest in energy and the most prominent are 1.7 at 4.1 eV, 1.3 at 7.3 eV, 2.0 at 8.5 eV and 1.3 at 9.7 eV.", "The mean index rises by 0.0419 from 656 to 486 nm, for an Abbe number of 14.7, which doesn't count, since the crystal absorbs at or near those wavelengths.", "Sunlight (AM1.5G) offers 4.0 mA/cm² above the band gap of 2.70 eV, of which a film 500 nm thick on a mirror, with no reflection at its front, absorbs 2.2. With only the radiative loss of a perfect absorber with that gap, a film's efficiency would be 4.8%. That is as uncertain as the absorption near the edge.", "The shift exceeds the gap that it corrects, so the strength of the absorption near the edge is uncertain. If p, d or f levels of Tl form a band edge, spin–orbit coupling mixes them, which can brighten a weak or forbidden transition, though not one that parity forbids.", "Spin–orbit coupling, which is left out, narrows the least direct gap by 0.10 eV, and may move the onsets by as much."]}, "run_times": {"this_property": ["HSE06 single point with band energies (10 atoms, 100 k-points, bands at 2 k-points): 47 s on 16 vCPUs (Intel Xeon).", "r²SCAN single point with independent-particle optics (10 atoms, 5×5×5 k-mesh, 78 bands, k·p interpolation between the k-points): 36 s on 4 vCPUs (Intel Xeon).", "r²SCAN single point with independent-particle optics (10 atoms, 5×5×5 k-mesh, 1 k-point for the optics, 14 empty bands): 13 s on 4 vCPUs (Intel Xeon).", "Together these used 16 vCPU-minutes."]}}